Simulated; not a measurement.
{"formula": "Y4NiS3", "space_group": "P2/c", "property": "relaxed structure and formation energy", "method": {"name": "r²SCAN", "program": "dft", "known_error": "On compounds other than oxides and halides in our tests, it missed measured formation enthalpies by 0.06 eV per atom and volumes by 1.6% on average. Its competing phases and elements may have used any of our builds. Put on one zero, their energies agreed within 0.13 meV per atom in nine of ten, but about one magnetic run in fifty ended in another state."}, "notes": ["A learned potential took the relaxation's first steps, and DFT finished it. No distortion of lower symmetry was looked for, except any that an order of spins or orbitals brings, so the crystal may be unstable against one.", "The hull is built from a list of measured and predicted phases of these elements, in the same method. Most of those were relaxed by a learned potential and then loosely by DFT, which in a few left the potential's cell as it was.", "In our tests the cohesive energies of 22 transition metals missed by 0.4 eV per atom on average, and a compound carries its elements' errors in proportion.", "The states at the Fermi level are averaged over about 0.1 eV.", "A label such as Y1 counts that element's sites, in the structure's order.", "Our list of phases has no other structure of this formula, so none was compared."], "structure": {"cell": {"a": 6.919, "b": 7.881, "c": 6.707, "beta": 109.27}, "sites": [["Y", "4g", 0.2408, 0.1381, 0.4917], ["Y", "4g", 0.2419, 0.3784, 0.0035], ["Ni", "2e", 0, 0.3806, 0.25], ["S", "2e", 0, 0.8808, 0.25], ["S", "2f", 0.5, 0.1148, 0.25], ["S", "2f", 0.5, 0.6283, 0.25]], "relaxed_in": "r²SCAN", "before_relaxation": {"source": "a calculated one from the Alexandria database", "space_group": "P2/c", "cell": {"a": 6.921, "b": 7.884, "c": 6.731, "beta": 109.31}, "sites": [["Y", "4g", 0.2424, 0.135, 0.4943], ["Y", "4g", 0.245, 0.3764, 0.0031], ["Ni", "2e", 0, 0.3818, 0.25], ["S", "2e", 0, 0.8793, 0.25], ["S", "2f", 0.5, 0.1159, 0.25], ["S", "2f", 0.5, 0.6277, 0.25]]}}, "values": {"formation_energy_eV_per_atom": -1.786, "energy_above_hull_meV_per_atom": 29, "cohesive_energy_eV_per_atom": 5.54, "band_gap_eV": 0.0, "states_at_fermi_level_per_eV_per_atom": 0.4, "unenhanced_sommerfeld_coefficient_mJ_per_K2_per_mol_of_atoms": 0.94, "density_g_per_cm3": 4.91, "volume_Å3_per_atom": 21.58, "magnetic_order": "none", "dimensions_of_bonding": 3, "is_polar": false, "nearest_neighbours_Å": {"Y–Ni": 2.7, "Y–S": 2.75}, "neighbours": {"Y1": "1 Ni at 2.70 Å and 5 S at 2.75 to 2.85 Å", "Y2": "2 Ni at 2.71 and 2.72 Å and 4 S at 2.80 to 2.88 Å", "Ni": "6 Y (2 at 2.70, 2 at 2.71 and 2 at 2.72 Å) [octahedron]", "S1": "6 Y (4 at 2.78 and 2 at 2.83 Å)", "S2": "6 Y (2 at 2.79, 2 at 2.85 and 2 at 2.88 Å)", "S3": "6 Y (2 at 2.75, 2 at 2.80 and 2 at 2.84 Å)"}, "shortest_distances_of_other_pairs_Å": {"Y–Y": 3.78, "Ni–Ni": 3.85}, "lowest_mixture_of_other_formulas": [{"formula": "Y6NiS5", "space_group": "C2/m", "share_of_atoms": 0.9, "formation_energy_eV_per_atom": -1.974, "structure_is_from": "Alexandria"}, {"formula": "YNi", "space_group": "Pnma", "share_of_atoms": 0.1, "formation_energy_eV_per_atom": -0.374, "structure_is_from": "the Materials Project"}], "energy_above_that_mixture_meV_per_atom": 29}, "notes_on_the_results": {"notes": ["Through its 5 S, Y1 shares edges with 8 Y, and corners with 9 Y (Y–S–Y 84 to 179°). Through its 4 S, Y2 shares edges with 5 Y, and corners with 10 Y (Y–S–Y 84 to 179°). That count leaves out Ni.", "The formation energy is relative to hcp Y (ferromagnetic in r²SCAN, unlike the real metal; the moments lower that metal by about 40 meV per Y atom), ferromagnetic fcc Ni and orthorhombic S₈.", "The relaxed crystal is itself among the listed phases, one from Alexandria.", "No lower state came from starting with parallel or opposed spins."]}, "run_times": {"relaxation_and_ground_state": ["The learned potential PET-OMat, first guess at the structure, which DFT may not use (16 atoms): 6 s on 4 vCPUs (AMD EPYC).", "r²SCAN single point, 10 runs: from 14 s (16 atoms, 126 k-points, light settings) to 4.2 min (32 atoms, 63 k-points, spin-polarised, light settings) on 4 vCPUs (Intel Xeon), summing to 11 min.", "r²SCAN single point (16 atoms, 120 k-points, spin-polarised, light settings): 22 s on 16 vCPUs (AMD EPYC).", "r²SCAN single point (32 atoms, 60 k-points, spin-polarised, light settings): 4 s on one H100 GPU.", "r²SCAN relaxation (16 atoms, 120 k-points, 6 steps): 4 s on one H100 GPU.", "r²SCAN single point with band energies (16 atoms, 144 k-points, bands at 220 k-points): 68 s on 4 vCPUs (AMD EPYC).", "Together these used 54 vCPU-minutes and 7 s of an H100."]}}